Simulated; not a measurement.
{"formula": "CaGa2As2", "space_group": "P6_3/mmc", "property": "point defect", "of": {"defect": "Ge on As's site"}, "method": {"name": "HSE06 supercell at one k-point, with the atoms held where r²SCAN left them after a search in PBEsol, and corrected for its size", "program": "VASP 6.6.1, with our DFT code for the band gap and the permittivities, and pydefect 0.10.1 for the correction"}, "notes": ["Charges from +1 to −1 were calculated, in a supercell of 70 atoms whose images lie 10.5 Å apart. There, at one mean-value k-point, away from Γ, VASP relaxed eight defect structures with PBEsol, and then, with r²SCAN, the best at each charge that the defect held. A relaxation stops, often at its first step in the second functional, once it is predicted to gain under 4 meV more in the first or 8 meV in the second, and that gain is counted. One that runs out of steps may have up to 50 meV left. The size correction (after Kumagai and Oba) uses a static permittivity of 16 to 20 by axis, from our DFT code's perturbation theory with r²SCAN. That functional gives this crystal a direct gap of only 0.44 eV, so the permittivity is a rough one, from a coarse k-mesh that avoids the points of high symmetry.", "Only the nearest neighbours are listed, so longer bonds may be left out.", "A shallow level's depth isn't the hybrid's own, since the model takes its mass and permittivity from the study in r²SCAN."], "caution": "The crystal's structure or ground state is in some doubt; see the notes after the results.", "values": {"host_band_gap_eV": 0.48, "stable_charges": [0, -1], "transition_levels": [{"charges": "0/-1", "above_valence_band_eV": 0.0, "below_conduction_band_eV": 0.48, "kind": "shallow acceptor"}]}, "structure": {"cell": {"a": 3.975, "c": 16.729}, "sites": [["Ca", "2a", 0, 0, 0], ["Ga", "4f", "1/3", "2/3", 0.1769], ["As", "4f", "1/3", "2/3", 0.6153]], "relaxed_in": "r²SCAN", "starting_structure": "a guess, made by putting other elements into another crystal's structure, and relaxing or resizing it with learned potentials"}, "ground_state": {"method": "r²SCAN", "program": "our DFT code", "energy_above_hull_meV_per_atom": 0, "magnetic_order": "none"}, "notes_on_the_results": {"notes": ["VASP then ran HSE06 on two of the defect's structures and on the perfect cell, with the atoms held. Those are the states that were stable in r²SCAN or might become so, and the hybrid hasn't tested any other charge. The valence-band top is the perfect cell's highest level, moved by r²SCAN's step from its k-point to the true top, and the gap of 0.5 eV is HSE06's by our DFT code.", "As the Fermi level rises through the gap, the defect's charge goes from 0 to −1. (0/−1) is shallow: no deeper state of its hole was found, and a hydrogen-like model with a calculated band mass of 0.15 free-electron masses binds it by under 0.01 eV. No positive state was found to be stable in the gap.", "Counting from the valence-band top, the study from r²SCAN's energies, in the same gap, has (0/−1) shallow, under 0.01 eV from the valence-band top by a hydrogen-like model.", "At a charge of −1, it has 3 Ga at 2.46 Å and 3 Ca at 2.93 Å, where As had 3 Ga at 2.52 Å and 3 Ca at 3.00 Å.", "The remaining notes are on the crystal's structure and ground state.", "In r²SCAN, a gap as narrow as this crystal's is often half the real one, or less."], "on_the_method": {"known_error": "Only two deep acceptors' levels were checked, which were 0.06 and 0.13 eV deeper than measured."}}, "run_times": {"this_property": ["Our DFT code, r²SCAN single point (10 atoms, 72 k-points): 11 s on 4 vCPUs (Intel Xeon).", "Our DFT code, HSE06 single point with band energies, 2 runs (10 atoms, 98 k-points): 47 s (bands at 1 k-point) and 58 s (bands at 3 k-points) on 16 vCPUs (AMD EPYC).", "Our DFT code, r²SCAN single point with band energies (10 atoms, 128 k-points, bands at 4 k-points): 11 s on 4 vCPUs (Intel Xeon).", "Our DFT code, r²SCAN DFPT permittivity and Born charges with their ground state (10 atoms, 72 k-points): 87 s on 16 vCPUs (AMD EPYC).", "Our DFT code, r²SCAN DFPT Γ-point phonons with their ground state (10 atoms, 72 k-points): 12 min on 16 vCPUs (Intel Xeon).", "pydefect, finite-size charge corrections, 9 runs: 2 to 3 s each on 4 vCPUs, summing to 21 s.", "Its runs, timed or not, include those on the perfect crystal, and the semilocal search for the defect's structures."]}}